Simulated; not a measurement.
{"formula": "C38H38O4", "space_group": "P-1", "property": "effective masses", "method": {"name": "r²SCAN+rVV10 without spin–orbit coupling or phonons, as the bare bands' conductivity masses, averaged over each edge's carriers at 300 K", "program": "The DFT code and BoltzTraP2 26.3.1", "known_error": "We have no test on crystals of molecules, whose masses depend strongly on the functional, and whose real carriers often hop as small polarons."}, "notes": ["A carrier's mass is the harmonic mean over directions.", "The distance to the next band is the least at one k-point, among the states within 0.1 eV of the edge.", "Coordinates of k are in the reciprocal axes of the conventional cell.", "The remaining notes are on the crystal's structure and ground state.", "In a crystal of molecules, the gap in r²SCAN+rVV10 was typically 35 to 45% narrower than by G₀W₀ in our tests."], "structure": {"cell": {"a": 8.192, "b": 9.054, "c": 10.118, "alpha": 96.92, "beta": 96.01, "gamma": 106.04}, "sites": [["C", "2i", -0.0019, 0.4384, 0.1644], ["C", "2i", -0.0004, 0.8947, 0.3886], ["C", "2i", 0.0067, 0.7127, 0.8163], ["C", "2i", 0.0773, 0.1569, 0.5028], ["C", "2i", 0.0776, 0.0527, 0.3898], ["C", "2i", 0.141, 0.2624, 0.2432], ["C", "2i", 0.1466, 0.562, 0.2076], ["C", "2i", 0.1692, 0.1097, 0.2741], ["C", "2i", 0.2925, 0.3856, 0.2839], ["C", "2i", 0.2951, 0.5368, 0.2688], ["C", "2i", 0.2908, 0.7001, 0.5983], ["C", "2i", 0.3076, 0.3439, 0.9151], ["C", "2i", 0.3576, 0.1944, 0.8953], ["C", "2i", 0.3626, 0.1599, 0.3193], ["C", "2i", 0.3581, 0.8613, 0.6127], ["C", "2i", 0.3959, 0.6071, 0.6268], ["C", "2i", 0.43, 0.3219, 0.3308], ["C", "2i", 0.4666, 0.0674, 0.3467], ["C", "2i", 0.4711, 0.7925, 0.0244], ["H", "2i", 0.0012, 0.8116, 0.3031], ["H", "2i", 0.1154, 0.5408, 0.8849], ["H", "2i", 0.1237, 0.8078, 0.8483], ["H", "2i", 0.1164, 0.0641, 0.8912], ["H", "2i", 0.1359, 0.2806, 0.5053], ["H", "2i", 0.1479, 0.6786, 0.1911], ["H", "2i", 0.1744, 0.0243, 0.0872], ["H", "2i", 0.1545, 0.6469, 0.5656], ["H", "2i", 0.1795, 0.3264, 0.8612], ["H", "2i", 0.2735, 0.9314, 0.5914], ["H", "2i", 0.306, 0.3814, 0.0215], ["H", "2i", 0.3427, 0.4819, 0.6174], ["H", "2i", 0.3621, 0.1616, 0.7877], ["H", "2i", 0.3975, 0.4369, 0.877], ["H", "2i", 0.4108, 0.6332, 0.3022], ["H", "2i", 0.3726, 0.6938, 0.0469], ["H", "2i", 0.4131, 0.9421, 0.3369], ["H", "2i", 0.4322, 0.8973, 0.0482], ["H", "2i", 0.4781, 0.7738, 0.9166], ["O", "2i", 0.1153, 0.9871, 0.1625], ["O", "2i", 0.2307, 0.0701, 0.9357]], "relaxed_in": "r²SCAN+rVV10", "starting_structure": "a measured one from the Crystallography Open Database"}, "values": {"electron_mass_mₑ": 1.6, "electron_masses_by_direction_mₑ": {"at 17° from a": 0.82, "at 20° from [11−1]": 2.1, "at 16° from [011]": 7.3}, "electron_density_of_states_mass_mₑ": 2.0, "effective_density_of_conduction_states_at_300_K_per_cm3": 7e+19, "conduction_bottom_at": "zone-boundary point k = (0, 0, 0.5)", "distance_to_the_next_conduction_band_eV": 0.14, "hole_mass_mₑ": 2.8, "hole_masses_by_direction_mₑ": {"along [1−11]": 1.5, "at 29° from [10−1]": 2.5, "at 16° from [011]": 42}, "hole_density_of_states_mass_mₑ": 3.7, "effective_density_of_valence_states_at_300_K_per_cm3": 1.8e+20, "valence_top_at": "zone-boundary point k = (0.5, 0, −0.5)", "distance_to_the_next_valence_band_eV": 0.07}, "ground_state": {"method": "r²SCAN+rVV10", "program": "dft", "energy_above_hull_meV_per_atom": 144, "magnetic_order": "none"}, "notes_on_the_results": {"notes": ["The remaining notes are on the crystal's structure and ground state.", "Its volume ends 6% smaller than in the measured structure from which it began. The calculation leaves out thermal and zero-point expansion."]}, "run_times": {"this_property": ["r²SCAN+rVV10 single point with band energies, 5 runs (80 atoms, 18 k-points): from 34 s (bands at 42 k-points) to 2.4 min (bands at 320 k-points) on 16 vCPUs (Intel Xeon), summing to 6.8 min.", "BoltzTraP2, band interpolation and Boltzmann transport (80 atoms, 5 bands, 562 irreducible k-points): 3 s on 4 vCPUs (AMD EPYC).", "Together these used 1.8 vCPU-hours."]}}